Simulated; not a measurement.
{"formula": "RbNb3VCl11", "space_group": "Pnma", "property": "a calculation that gave no result", "of": {"calculation": "the analysis of the shells"}, "method": {"name": "the analysis of the shells, for the crystal as relaxed in r²SCAN+U (U = 1 eV on V)", "program": "dft"}, "notes": ["The remaining notes are on the crystal's structure and ground state.", "In our tests on five chlorides and bromides, the gap in r²SCAN with a U was up to 1.5 eV too narrow.", "r²SCAN+U can choose the wrong magnetic order, or give one to a crystal that really has none."], "structure": {"cell": {"a": 13.083, "b": 6.845, "c": 17.281}, "sites": [["Rb", "4c", 0.0087, 0.25, 0.2373], ["Nb", "4c", 0.3097, 0.25, 0.853], ["Nb", "8d", 0.2474, 0.5447, 0.4865], ["V", "4c", 0.3182, 0.25, 0.6629], ["Cl", "4c", 0.1381, 0.25, 0.91], ["Cl", "4c", 0.1723, 0.25, 0.5697], ["Cl", "4c", 0.3248, 0.25, 0.4157], ["Cl", "4c", 0.3439, 0.25, 0.0794], ["Cl", "4c", 0.4626, 0.25, 0.7546], ["Cl", "8d", 0.086, 0.5027, 0.4168], ["Cl", "8d", 0.1059, 0.0051, 0.0792], ["Cl", "8d", 0.2423, 0.0084, 0.7546]], "relaxed_in": "r²SCAN+U (U = 1 eV on V)", "starting_structure": "a measured one from the Crystallography Open Database"}, "ground_state": {"method": "r²SCAN+U", "program": "dft", "energy_above_hull_meV_per_atom": 0, "magnetic_order": "antiferromagnetic"}, "notes_on_the_results": {"notes": ["The DFT code has no result, since this run didn't finish."]}, "run_times": {"this_calculation": ["r²SCAN+U single point with density of states, out of memory (128 atoms, 3×3×3 k-mesh, 80-point k-mesh for the density of states, spin-polarised): 22 min on 32 vCPUs (Intel Xeon)."]}}